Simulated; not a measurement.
{"material": "amorphous In₅₃Sn₃₃Ga₁₄ oxide", "family": "amorphous oxide semiconductors", "design": {"base": "In", "second": "Sn", "second_percent": 33, "third": "Ga", "third_percent": 14, "fourth": null, "fourth_percent": 0}, "nominal_atomic_percent": {"Ga": 5.25, "In": 19.89, "O": 62.48, "Sn": 12.38}, "method": "One cell of this glass, which learned potentials quenched from the melt and DFT then relaxed. One cell's values scatter about the glass's. Springs kept the hot anions from pairing. So fast a quench leaves more disorder than a real glass has, and the composition may really crystallise or unmix. VASP then calculated the cells in r²SCAN+rVV10 at one k-point, without spin. A cell counts as relaxed if no force is over 0.15 eV/Å. A learned potential proposes how the ions follow a strain or a field, and directions in which it slides are pinned. That can leave one cell's modulus a fifth too high. The moduli are Voigt's averages, an upper bound. Neighbours are counted within 1.32 times the cation's usual distance to its three nearest anions, and their means are over the cations. The mean bond length averages each kind of bond's median. The formation energy is from the elements' crystals and molecules, whose runs had their own cutoff and k-meshes, with no correction. The electrons' responses are plain r²SCAN's. ε∞ is from our DFT code, by perturbation theory on a 3×3×3 mesh, with the cells as VASP had relaxed them. The ions' part of κ is VASP's, with Born charges from a finite field at one k-point. The spectrum is VASP's, of independent electrons on a 3×3×3 mesh, with the empty bands raised by HSE06's shift. Tauc's line is fitted where α is 30,000 to 200,000 per cm, and no gap is given where it ends well below the cells' lowest transitions. The index is at 633 nm, from our DFT code's ε∞, with that spectrum's dispersion.", "check_against_measurements": {"summary": "Against measurements on dense films and bulk glasses of oxides and oxynitrides, this method's mean error, and its root-mean-square error in a change, were: density 1% low and 5% (45 cases); Young's modulus 18% low and 21% (29 cases); index 1% high and 3% (34 cases); dielectric constant κ 3% low and 37% (76 cases); Tauc gap 13% low and 23% (31 cases, and 1 with no value). Over amorphous materials of all sorts, they were 1% high and 2% for 50 bond lengths, and 1% high and 13% for 53 coordination numbers. No formation energy or thermal conductivity was compared. Those cases had ε∞ from VASP's finite field at one k-point, so the index and κ with our DFT code's ε∞ haven't been compared with measurements.", "properties": {"density": {"bar": "met", "least_change_taken_as_resolved": "12%"}, "Young's modulus": {"bar": "missed, with an error in a change of 21% (23% among films), against a bar of 11% and 64% for predicting no change", "least_change_taken_as_resolved": "26%"}, "refractive index": {"bar": "missed, with an error in a change of 4.1% among films, against a bar of 3.5% and 19% for predicting no change", "least_change_taken_as_resolved": "7%"}, "dielectric constant κ": {"bar": "missed, with an error in a change of 37% (45% among films), against a bar of 15% and 90% for predicting no change", "least_change_taken_as_resolved": "57%"}, "mean bond length": {"bar": "missed, with an error in a change of 2.7% among films, against a bar of 2% and 22% for predicting no change", "least_change_taken_as_resolved": "4%"}, "mean coordination number": {"bar": "missed, with an error in a change of 13% (15% among films), against a bar of 10% and 69% for predicting no change", "least_change_taken_as_resolved": "17%"}}}, "atoms_in_the_cell": {"Ga": 5, "In": 19, "O": 60, "Sn": 12}, "density_g_per_cm3": 6.436, "youngs_modulus_gpa": 106.773, "mean_coordination": 5.528, "mean_bond_length_angstrom": 2.093, "formation_energy_ev_per_atom": -1.773, "static_dielectric_constant": 17.311, "refractive_index": 2.139, "bulk_modulus_gpa": 104.361, "shear_modulus_gpa": 40.156, "electronic_dielectric_constant": 4.289, "hse06_gap_between_levels_at_gamma_ev": 2.111, "failures": [], "structure_from_the_learned_potential": {"cubic_cell_side_angstrom": 10.824, "positions_angstrom": {"Ga": [[2.388, 0.659, 10.137], [7.024, 4.385, 1.688], [9.537, 8.348, 1.558], [10.482, 1.783, 6.03], [7.893, 6.541, 10.014]], "In": [[5.149, 2.415, 10.349], [9.725, 2.144, 0.206], [2.468, 1.855, 4.38], [10.242, 7.423, 7.49], [8.83, 2.911, 3.35], [7.361, 0.277, 5.811], [4.631, 0.182, 7.239], [7.555, 1.876, 8.397], [3.814, 4.431, 2.114], [0.48, 10.525, 2.736], [6.111, 7.556, 1.845], [2.399, 2.581, 7.507], [2.733, 5.113, 9.611], [6.928, 10.139, 10.432], [10.293, 0.201, 8.68], [0.273, 4.874, 4.876], [5.629, 2.92, 4.98], [8.066, 5.149, 5.691], [4.137, 10.723, 1.79]], "O": [[7.214, 1.564, 3.99], [1.706, 9.01, 3.681], [3.999, 3.151, 3.681], [0.618, 1.102, 10.293], [9.399, 2.758, 8.879], [4.463, 8.935, 2.832], [3.744, 1.862, 6.021], [7.854, 9.124, 1.473], [1.331, 7.402, 6.44], [3.675, 5.626, 7.51], [2.367, 0.659, 2.706], [9.02, 0.851, 6.969], [5.926, 0.784, 9.344], [8.167, 7.38, 6.526], [6.636, 3.576, 9.267], [5.438, 3.74, 1.102], [6.191, 0.44, 1.433], [9.556, 6.303, 9.249], [3.557, 7.42, 4.858], [2.6, 9.662, 10.51], [1.25, 3.143, 5.557], [2.933, 9.539, 6.586], [4.555, 8.448, 8.457], [3.608, 1.408, 0.48], [9.403, 6.132, 4.406], [0.753, 1.219, 7.388], [5.317, 8.862, 0.382], [3.195, 0.927, 8.546], [6.66, 9.997, 7.476], [10.021, 8.661, 3.251], [2.242, 4.556, 0.794], [10.113, 9.006, 6.022], [9.543, 0.946, 2.321], [6.258, 1.792, 6.714], [2.076, 7.176, 9.303], [10.67, 3.887, 2.933], [3.973, 3.487, 8.898], [2.434, 7.55, 1.027], [10.446, 4.183, 0.031], [4.555, 6.021, 10.15], [6.858, 7.58, 3.833], [10.539, 6.952, 0.842], [5.444, 7.471, 6.337], [10.05, 5.285, 6.882], [6.229, 4.492, 6.327], [4.479, 6.337, 2.47], [9.371, 3.178, 5.343], [6.836, 6.17, 8.525], [8.196, 3.024, 1.335], [7.968, 9.882, 4.311], [1.336, 4.128, 8.476], [10.751, 8.976, 8.889], [1.541, 5.854, 3.251], [8.617, 0.562, 9.981], [7.42, 6.107, 0.928], [0.589, 0.465, 4.82], [7.143, 4.309, 3.598], [10.739, 9.609, 0.884], [5.299, 10.436, 5.18], [7.661, 8.351, 9.566]], "Sn": [[8.791, 8.065, 4.673], [5.26, 8.544, 4.678], [7.714, 0.1, 2.632], [5.416, 4.804, 8.206], [3.343, 7.499, 6.946], [0.964, 8.373, 10.537], [3.853, 7.914, 10.258], [6.618, 8.07, 7.806], [2.809, 7.455, 3.004], [1.212, 9.363, 5.591], [0.489, 5.172, 1.559], [10.263, 4.483, 8.798]]}}, "structure_relaxed_by_dft": {"cubic_cell_side_angstrom": 10.823, "positions_angstrom": {"Ga": [[2.38, 0.663, 10.125], [7.018, 4.38, 1.691], [9.529, 8.355, 1.554], [10.493, 1.804, 6.024], [7.903, 6.527, 10.022]], "In": [[5.148, 2.409, 10.347], [9.725, 2.143, 0.197], [2.473, 1.855, 4.368], [10.242, 7.42, 7.485], [8.839, 2.892, 3.346], [7.369, 0.27, 5.816], [4.638, 0.173, 7.25], [7.551, 1.874, 8.393], [3.814, 4.439, 2.116], [0.488, 10.526, 2.733], [6.108, 7.558, 1.834], [2.408, 2.586, 7.497], [2.744, 5.117, 9.616], [6.927, 10.143, 10.421], [10.287, 0.196, 8.665], [0.292, 4.894, 4.878], [5.63, 2.913, 4.982], [8.065, 5.146, 5.657], [4.132, 10.695, 1.749]], "O": [[7.217, 1.554, 3.992], [1.69, 9.003, 3.697], [3.993, 3.177, 3.7], [0.608, 1.112, 10.284], [9.388, 2.77, 8.867], [4.477, 8.949, 2.848], [3.745, 1.849, 6.014], [7.834, 9.116, 1.468], [1.33, 7.393, 6.432], [3.691, 5.643, 7.528], [2.378, 0.653, 2.699], [9.028, 0.861, 6.954], [5.916, 0.779, 9.334], [8.163, 7.366, 6.52], [6.643, 3.575, 9.269], [5.43, 3.73, 1.103], [6.187, 0.456, 1.426], [9.569, 6.306, 9.243], [3.572, 7.412, 4.864], [2.591, 9.668, 10.514], [1.261, 3.152, 5.552], [2.915, 9.545, 6.614], [4.556, 8.457, 8.464], [3.601, 1.412, 0.477], [9.417, 6.139, 4.386], [0.76, 1.225, 7.393], [5.296, 8.894, 0.392], [3.2, 0.931, 8.538], [6.708, 9.992, 7.5], [10.001, 8.698, 3.252], [2.239, 4.556, 0.794], [10.102, 9.01, 6.021], [9.532, 0.932, 2.331], [6.256, 1.789, 6.713], [2.067, 7.176, 9.302], [10.674, 3.881, 2.941], [3.979, 3.49, 8.891], [2.423, 7.576, 1.04], [10.454, 4.183, 0.023], [4.552, 6.042, 10.194], [6.861, 7.527, 3.828], [10.531, 6.949, 0.848], [5.449, 7.464, 6.354], [10.06, 5.283, 6.87], [6.238, 4.484, 6.32], [4.474, 6.349, 2.463], [9.373, 3.194, 5.339], [6.827, 6.166, 8.54], [8.206, 3.029, 1.326], [7.89, 9.84, 4.304], [1.347, 4.133, 8.471], [10.753, 8.974, 8.884], [1.536, 5.863, 3.249], [8.617, 0.562, 9.975], [7.429, 6.104, 0.942], [0.579, 0.476, 4.814], [7.149, 4.297, 3.61], [10.737, 9.616, 0.878], [5.302, 10.402, 5.226], [7.658, 8.342, 9.586]], "Sn": [[8.786, 8.058, 4.668], [5.289, 8.52, 4.679], [7.701, 0.091, 2.631], [5.431, 4.788, 8.187], [3.34, 7.508, 6.947], [0.956, 8.372, 10.538], [3.845, 7.924, 10.264], [6.626, 8.066, 7.819], [2.81, 7.463, 3.015], [1.204, 9.382, 5.603], [0.485, 5.165, 1.56], [10.273, 4.483, 8.785]]}}, "run_times": ["r²SCAN response to a field in our DFT code, 4 runs (96 to 104 atoms): 28 to 31 s each on one H100."]}